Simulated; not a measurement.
{"formula": "Y2O3", "space_group": "Ia-3", "property": "point defect", "of": {"defect": "C on O's site"}, "method": {"name": "DD-RSH-CAM supercell at one k-point, with the atoms relaxed from where r²SCAN left them after a search in PBEsol, and corrected for its size, with r²SCAN's changes of energy in a larger supercell of 160 atoms", "program": "VASP 6.6.1, with our DFT code for the band gap and the permittivities, and pydefect 0.10.1 for the correction", "known_error": "Four deep acceptors' levels were 0.4 to 1.2 eV deeper than measured; those tests had no larger supercell and no relaxation in the hybrid."}, "notes": ["In our tests on nine oxides of Zn, Cd or main-group metals, DD-RSH-CAM's gap was always wider than the measured one, by 0.7 eV on average. So this gap may be too wide, and levels may lie nearer one edge or both than is given.", "The remaining notes are on the crystal's structure and ground state.", "The gap in r²SCAN is typically 20 to 30% too narrow, by our tests."], "caution": "Some of these results are doubtful; see the notes after them.", "structure": {"cell": {"a": 10.61}, "sites": [["Y", "8a", 0, 0, 0], ["Y", "24d", 0.2826, 0, 0.25], ["O", "48e", 0.0983, 0.1408, 0.6299]], "relaxed_in": "r²SCAN", "starting_structure": "a measured one from the Crystallography Open Database"}, "values": {"host_band_gap_eV": 7.06, "stable_charges": [4, 2, 0, -1, -2], "further_charges_may_be_stable": true, "transition_levels": [{"charges": "+4/+2", "above_valence_band_eV": 3.7, "below_conduction_band_eV": 3.35}, {"charges": "+2/0", "above_valence_band_eV": 4.17, "below_conduction_band_eV": 2.89}, {"charges": "0/-1", "above_valence_band_eV": 4.63, "below_conduction_band_eV": 2.43}, {"charges": "-1/-2", "above_valence_band_eV": 5.34, "below_conduction_band_eV": 1.72}]}, "ground_state": {"method": "r²SCAN", "program": "our DFT code", "energy_above_hull_meV_per_atom": 0, "magnetic_order": "none"}, "notes_on_the_results": {"notes": ["Charges from +4 to −2 were calculated, in a supercell of 80 atoms whose images lie 10.6 Å apart. There, at one mean-value k-point, away from Γ, VASP relaxed 56 defect structures with PBEsol, and then, with r²SCAN, the best at each charge that the defect held. A relaxation stops, often at its first step in the second functional, once it is predicted to gain under 4 meV more in the first or 8 meV in the second, and that gain is counted. One that runs out of steps may have up to 50 meV left. The size correction (after Kumagai and Oba) uses a static permittivity of 12.8.", "VASP then relaxed the perfect cell and seven of the defect's structures in DD-RSH-CAM, on the same lattice. The perfect cell's atoms moved by up to 0.02 Å, which gained 0.07 eV, and the defect's structures were given the same moves beforehand. The valence-band top is the perfect cell's highest level, moved by r²SCAN's step from its k-point to the true top, and the gap of 7.1 eV is DD-RSH-CAM's by our DFT code. DD-RSH-CAM's share of exact exchange falls from 100% at short range to 27% at long range, which is the inverse of the crystal's electronic permittivity, and is half way between at 0.3 Å.", "With r²SCAN, VASP also relaxed the states that are stable or nearly so in a larger supercell, of 160 atoms whose images lie 15.0 Å apart, and corrected them likewise. That changed their energies by +0.15 eV at +4, +0.07 eV at +3, +0.06 eV at +2, −0.03 eV at +1, −0.01 eV at 0, 0.00 eV at −1 and +0.01 eV at −2. DD-RSH-CAM wasn't run in that cell, and its energies at those charges are given the same changes.", "As the Fermi level rises through the gap, the defect's charge goes from +4 to +2, then 0, then −1, then −2. (+4/+2) lies 3.70 eV above the valence-band top and 3.35 eV below the conduction-band bottom. It takes more than one electron at once, but there the charge +3 lies 0.00 eV higher, so near that a negative U isn't shown. (+2/0) lies 4.17 eV above the valence-band top and 2.89 eV below the conduction-band bottom. It takes more than one electron at once (negative U), and there the charge +1 lies 0.22 eV higher. (0/−1) lies 4.63 eV above the valence-band top and 2.43 eV below the conduction-band bottom. (−1/−2) lies 5.34 eV above the valence-band top and 1.72 eV below the conduction-band bottom.", "Counting from the valence-band top, the study from r²SCAN's energies, in HSE06's gap of 5.7 eV, has (+4/+3) at 2.42 eV; (+3/+2) at 2.42 eV; (+2/0) at 2.97 eV; (0/−1) at 3.42 eV; (−1/−2) at 4.20 eV. That puts (+4/+3) 3.23 eV, (+3/+2) 3.23 eV, (+2/0) 2.68 eV, (0/−1) 2.23 eV and (−1/−2) 1.45 eV below HSE06's conduction-band bottom.", "At a charge of −2, it has 4 Y at 2.23 to 2.31 Å, where O had 4 Y at 2.26 to 2.31 Å. At a charge of −1, with one unpaired electron and 80% of the atoms' spin on one C and one Y, it has 4 Y at 2.31 to 2.34 Å, where O had 4 Y at 2.26 to 2.31 Å. At a charge of 0, with two unpaired electrons and 60% of the atoms' spin on one C, it has 4 Y at 2.33 to 2.52 Å, where O had 4 Y at 2.26 to 2.31 Å. At a charge of +2, with two unpaired electrons and 56% of the atoms' spin on one C, it has 1 O at 1.35 Å and 1 Y at 2.41 Å, where O had 4 Y at 2.26 to 2.31 Å (of which 3 Y are now 2.63 to 3.65 Å away), and lies 1.2 Å off the site, and one O atom has moved 0.7 Å towards the defect's site. At a charge of +4, it has 2 O at 1.30 Å, where O had 4 Y at 2.26 to 2.31 Å (of which 4 Y are now 2.62 to 4.73 Å away), and lies 2.2 Å off the site.", "The defect's own relaxation in DD-RSH-CAM gained 0.12 eV at +4, 0.09 eV at +3, 0.05 eV at +2, 0.05 eV at +1, 0.01 eV at 0, 0.01 eV at −1 and 0.02 eV at −2.", "The following capture's numbers are only for information, and aren't settled, since one of its two states isn't counted as stable. At a charge of +2 the defect can capture a hole from the valence-band top, which frees 3.70 eV. The atoms then rearrange, by 11.0 amu^½ Å in mass-weighted distance, and give 2.44 eV to phonons, so the emission peaks at 1.26 eV. Of that relaxation, 0.44 eV is the correction for the cell's size, mostly for the ions' polarisation beyond it. The motion and its forces are only those within the cell. An atom moves by 1.5 Å or more, so that distance is too long if a like site lies nearer. By the forces that set off that motion, the phonons' mean energy is 83 meV, and so the Huang–Rhys factor is 29. That makes the band 1.06 eV wide at half its height in the cold, and 1.10 eV at 300 K. The two states' parabolas cross 0.16 eV up, which is the classical barrier to capture without light. Any error in DD-RSH-CAM's gap passes into these energies. This capture is at the level (+3/+2), 3.70 eV above the valence-band top and 3.36 eV below the conduction-band bottom. That isn't among the levels above, since the state at a charge of +3 misses being stable by 0.00 eV where it comes nearest. In that state, with one unpaired electron and 60% of the atoms' spin on one C, it has 2 O at 1.41 Å, where O had 4 Y at 2.26 to 2.31 Å (of which 4 Y are now 2.59 to 4.68 Å away), and lies 2.1 Å off the site.", "No charge more positive than +4 was calculated, though it may reach one, so a level may be missing. Each charge's spin was chosen in PBEsol, at a k-point that splits degenerate levels, so a higher one may be the true one. At a charge of +4 it has moved so far that it is really an interstitial beside a vacancy. Only the nearest neighbours are listed, so longer bonds may be left out.", "The remaining notes are on the crystal's structure and ground state.", "Only estimates put some other structures of this formula higher, so one may still be lower. They rest partly on a stored DFT result in ABINIT's r²SCAN, shifted by a fit to the scale of our DFT code's r²SCAN, and partly on structures that a learned potential relaxed, and DFT didn't."]}, "run_times": {"this_property": ["Our DFT code, r²SCAN DFPT permittivity and Born charges with their ground state (40 atoms, 3×3×3 k-mesh, further k-points of its own for the field's response): 73 s on 4 vCPUs (AMD EPYC 9R45).", "Our DFT code, RPA@r²SCAN dielectric matrix at one q-point with its ground state (40 atoms, 1 k-point, 2,492 empty bands, 100 eV screening cutoff): 53 s on 16 vCPUs (AMD EPYC).", "Our DFT code, DD-RSH-CAM single point (40 atoms, 2×2×2 k-mesh): 71 s on 16 vCPUs (AMD EPYC).", "Our DFT code, DD-RSH-CAM's screened stand-in single point with band energies (40 atoms, 2×2×2 k-mesh, bands at 2 k-points): 2.0 min on 16 vCPUs (AMD EPYC).", "Our DFT code, r²SCAN single point (40 atoms, 3×3×3 k-mesh): 11 s on 4 vCPUs (Intel Xeon 6975P-C).", "Our DFT code, HSE06 single point with band energies (40 atoms, 2×2×2 k-mesh, bands at 2 k-points): 1.7 min on 16 vCPUs (AMD EPYC).", "Our DFT code, r²SCAN single point with band energies (40 atoms, 32 k-points, bands at 4 k-points): 79 s on 4 vCPUs (AMD EPYC 7R43).", "Our DFT code, r²SCAN DFPT Γ-point phonons, permittivity and Born charges with their ground state (40 atoms, 3×3×3 k-mesh, further k-points of its own for the field's response): 6 s on one H100 GPU.", "pydefect, finite-size charge corrections, 61 runs: 2 to 4 s each on 4 vCPUs, summing to 2.5 min.", "Its runs, timed or not, include those on the perfect crystal, and the semilocal search for the defect's structures."]}}